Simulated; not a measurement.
{"formula": "ZrSnCl6", "space_group": "P-31c", "property": "relaxed structure and formation energy", "method": {"name": "r²SCAN+rVV10", "program": "dft", "known_error": "On layered crystals in our tests, it missed measured formation enthalpies by 0.08 eV per atom and volumes by 1.9% on average. Its competing phases and elements may have used any of our builds. Put on one zero, their energies agreed within 0.13 meV per atom in nine of ten, but about one magnetic run in fifty ended in another state."}, "notes": ["A learned potential took the relaxation's first steps, and DFT finished it. No distortion of lower symmetry was looked for, except any that an order of spins or orbitals brings, so the crystal may be unstable against one.", "The values with spin–orbit coupling rest on a further run, with no atom moved. All the others leave it out.", "The hull is built from a list of measured and predicted phases of these elements, in the same method. Most of those were relaxed by a learned potential and then loosely by DFT, which in a few left the potential's cell as it was.", "In our tests the cohesive energies of 22 transition metals missed by 0.4 eV per atom on average, and a compound carries its elements' errors in proportion.", "Through its 6 Cl, Zr shares edges with 3 Sn. Through its 6 Cl, Sn shares edges with 3 Zr.", "The gap of a halide in r²SCAN+rVV10 is typically 25 to 35% too narrow, by our tests."], "caution": "Some of these results are doubtful; see the notes after them.", "structure": {"cell": {"a": 6.874, "c": 11.442}, "sites": [["Zr", "2c", "1/3", "2/3", 0.25], ["Sn", "2a", 0, 0, 0.25], ["Cl", "12i", 0.0396, 0.3695, 0.1256]], "relaxed_in": "r²SCAN+rVV10", "before_relaxation": {"source": "a guess, made by putting other elements into another crystal's structure, and relaxing or resizing it with learned potentials", "space_group": "P-31c", "cell": {"a": 6.938, "c": 12.195}, "sites": [["Zr", "2c", "1/3", "2/3", 0.25], ["Sn", "2a", 0, 0, 0.25], ["Cl", "12i", 0.0467, 0.3716, 0.1315]]}}, "values": {"formation_energy_eV_per_atom": -1.798, "energy_above_hull_meV_per_atom": 9, "cohesive_energy_eV_per_atom": 3.96, "band_gap_eV": 2.88, "gap_is_direct": false, "least_direct_gap_eV": 2.91, "density_g_per_cm3": 3.0, "volume_Å3_per_atom": 29.26, "magnetic_order": "none", "formation_energy_with_spin_orbit_eV_per_atom": -1.794, "band_gap_with_spin_orbit_eV": 2.85, "least_direct_gap_with_spin_orbit_eV": 2.88, "dimensions_of_bonding": 2, "is_polar": false, "nearest_neighbours_Å": {"Zr–Cl": 2.48, "Sn–Cl": 2.8}, "neighbours": {"Zr": "6 Cl at 2.48 Å [ZrCl₆ octahedron]", "Sn": "6 Cl at 2.80 Å [SnCl₆ octahedron, angles 77 to 96°]", "Cl": "1 Zr at 2.48 Å and 1 Sn at 2.80 Å (Zr–Cl–Sn 97°)"}, "shortest_distances_of_other_pairs_Å": {"Zr–Sn": 3.97}, "lowest_mixture_of_other_formulas": [{"formula": "ZrCl4", "space_group": "P2/c", "share_of_atoms": 0.625, "formation_energy_eV_per_atom": -2.161, "structure_is_from": "the Materials Project"}, {"formula": "SnCl2", "space_group": "Pnma", "share_of_atoms": 0.375, "formation_energy_eV_per_atom": -1.218, "structure_is_from": "the Materials Project"}], "energy_above_that_mixture_meV_per_atom": 9}, "notes_on_the_results": {"notes": ["The strongest bonds, judged by their lengths, form layers, and the shortest contact between those is Cl–Cl at 3.57 Å.", "The formation energy is relative to ω-Zr (lower in r²SCAN+rVV10 than its usual form), grey Sn and Cl₂ molecules.", "Learned potentials relaxed some other structures of this formula and put them higher, and DFT didn't calculate them, so one may still be lower.", "No moments survive from a start with parallel spins.", "The band gap is indirect, from a point near k = (0.67, −0.33, 0.37) to a point near k = (0.17, 0.17, 0.33). The least direct gap lies at a point near k = (0.67, −0.33, 0.37). Here k is in the reciprocal axes of the conventional cell."]}, "run_times": {"relaxation_and_ground_state": ["The learned potential PET-MAD, first guess at the structure, which DFT may not use (16 atoms): 13 s on 4 vCPUs (AMD EPYC).", "r²SCAN+rVV10 single point, 2 runs (16 atoms): 12 s (18 k-points) and 17 s (32 k-points, spin-polarised) on 4 vCPUs (Intel Xeon).", "r²SCAN+rVV10 relaxation, 2 runs (16 atoms): 9 s (144 k-points, 2 steps) and 17 s (32 k-points, 7 steps) on 16 vCPUs (Intel Xeon).", "r²SCAN+rVV10 single point with band energies, 2 runs (16 atoms, 32 k-points): 8 s (bands at 26 k-points) and 8 s (bands at 37 k-points) on 16 vCPUs (Intel Xeon).", "r²SCAN+rVV10+SOC single point with band energies (16 atoms, 18 k-points, bands at 11 k-points): 15 s on 16 vCPUs (Intel Xeon).", "Together these used 18 vCPU-minutes."]}}